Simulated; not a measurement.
{"formula": "C9H21Bi", "space_group": "Pc", "property": "refractive index and optical absorption", "method": {"name": "r²SCAN+rVV10 by independent particles, moved to HSE06's gap, without excitons, local fields, phonons or spin–orbit coupling", "program": "dft", "known_error": "In our tests on three crystals of molecules or rare-gas atoms the refractive index was 6 to 9% too high, partly because their relaxed cells are denser than the measured ones."}, "notes": ["The onsets rest on HSE06's gap, which is too narrow in such crystals, and leave out excitons, which lower a real edge and so take back much of that error, or reverse it. In our two tests, that gap lay 0.3 and 0.4 eV above the measured edge of absorption.", "Coordinates of k are in the reciprocal axes of the conventional cell.", "The remaining notes are on the crystal's structure and ground state.", "Without spin–orbit coupling, the gap in r²SCAN+rVV10 of a compound of Pb, Bi or Po can be far wider than the real one, as it is in PbTe and Bi₂Te₃.", "With spin–orbit coupling a gap in r²SCAN+rVV10 is usually too narrow, so it needn't be nearer the real one than the gap without."], "caution": "Some of these results are doubtful; see the notes after them.", "structure": {"cell": {"a": 7.551, "b": 9.792, "c": 8.753, "beta": 124.12}, "sites": [["C", "2a", 0, 0.0102, 0], ["C", "2a", 0.0067, 0.2135, 0.6417], ["C", "2a", 0.1377, 0.0919, 0.6524], ["C", "2a", 0.1968, 0.4235, 0.4152], ["C", "2a", 0.2449, 0.2799, 0.3831], ["C", "2a", 0.3709, 0.2826, 0.2956], ["C", "2a", 0.5467, 0.3205, 0.8531], ["C", "2a", 0.5899, 0.2674, 0.034], ["C", "2a", 0.7428, 0.3872, 0.8775], ["Bi", "2a", 0.429, 0.1452, 0.6436], ["H", "2a", 0.1062, 0.4258, 0.4778], ["H", "2a", 0.0882, 0.1014, 0.0078], ["H", "2a", 0.1016, 0.2893, 0.7493], ["H", "2a", 0.0953, 0.2235, 0.294], ["H", "2a", 0.1028, 0.4787, 0.2836], ["H", "2a", 0.2119, 0.042, 0.7871], ["H", "2a", 0.2804, 0.3342, 0.1611], ["H", "2a", 0.3439, 0.4818, 0.5043], ["H", "2a", 0.4121, 0.1804, 0.2744], ["H", "2a", 0.4139, 0.393, 0.7909], ["H", "2a", 0.4473, 0.2235, 0.0176], ["H", "2a", 0.5212, 0.3388, 0.3818], ["H", "2a", 0.6468, 0.3494, 0.137], ["H", "2a", 0.7145, 0.4228, 0.7471], ["H", "2a", 0.7135, 0.1883, 0.094], ["H", "2a", 0.7935, 0.4761, 0.9697], ["H", "2a", 0.8785, 0.3167, 0.9394], ["H", "2a", 0.865, 0.0434, 0.0057], ["H", "2a", 0.9296, 0.2643, 0.5077], ["H", "2a", 0.8778, 0.1799, 0.6562], ["H", "2a", 0.9302, 0.0352, 0.3633]], "relaxed_in": "r²SCAN+rVV10", "starting_structure": "a measured one from the Crystallography Open Database"}, "values": {"refractive_index_at_long_wavelengths": 1.75, "electronic_permittivity": 3.06, "refractive_index_at_589_nm": 1.79, "refractive_index_at_589_nm_by_polarisation": {"along b": 1.77, "at 7° from a": 1.79, "nearly perpendicular to the ab plane": 1.8}, "birefringence_at_long_wavelengths": 0.025, "birefringence_at_589_nm": 0.029, "abbe_number": 26, "onset_of_direct_absorption_at_1_per_μm_eV": 4.7, "onset_above_band_gap_eV": 0.0, "onset_of_direct_absorption_at_10_per_μm_eV": 4.8, "direct_absorption_at_589_nm_per_μm": 0, "efficiency_of_an_ideal_solar_cell_0.5_μm_thick_by_direct_absorption_percent": 0.0}, "ground_state": {"method": "r²SCAN+rVV10", "program": "dft", "energy_above_hull_meV_per_atom": 105, "magnetic_order": "none"}, "notes_on_the_results": {"notes": ["Every transition is moved up by 0.66 eV, which makes the least direct gap 4.70 eV, as in HSE06. That is also its band gap.", "The transition across r²SCAN+rVV10's least direct gap, at the zone-boundary point k = (0, 0.5, 0), is allowed: its Kane energy 2|p|²/m is 1.64 eV, as a mean over polarisations.", "The polarisations' onsets lie close together: their spread, from where one reaches 1 per μm to where all do, is 0.07 eV.", "Up to 12 eV, the mean ε₂, smoothed by 0.1 eV, has peaks of 3.7 at 5.8 eV, 2.9 at 6.3 eV and 2.8 at 7.0 eV.", "Spin–orbit coupling, which is left out, narrows the least direct gap by 0.27 eV, and may move the onsets by as much.", "The remaining notes are on the crystal's structure and ground state.", "Its volume ends 6% smaller than in the measured structure from which it began. The calculation leaves out thermal and zero-point expansion."]}, "run_times": {"this_property": ["HSE06 single point with band energies (62 atoms, 12 k-points, bands at 7 k-points): 65 s on 16 vCPUs (Intel Xeon).", "r²SCAN+rVV10 single point with independent-particle optics (62 atoms, 45 k-points, 210 bands, k·p interpolation between the k-points): 76 s on 16 vCPUs (Intel Xeon).", "r²SCAN+rVV10 single point with independent-particle optics (62 atoms, 45 k-points, 1 k-point for the optics, 90 empty bands): 46 s on 16 vCPUs (Intel Xeon).", "Together these used 50 vCPU-minutes."]}}